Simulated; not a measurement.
{"formula": "NbPd12Au3", "space_group": "P4/mmm", "property": "magnetic ground state among collinear orders", "method": {"name": "r²SCAN", "program": "dft", "known_error": "On metals with no moment on V to Ni or in an f shell in our tests, it told rightly whether a magnet has a net moment or is an antiferromagnet in 4 of 7, gave moments to 7 of 18 that have no magnetic order, and made weak magnets' moments several times too large. Its competing phases and elements may have used any of our builds. Put on one zero, their energies agreed within 0.13 meV per atom in nine of ten, but about one magnetic run in fifty ended in another state."}, "notes": ["The moments are spins alone, and a site's is that within a sphere whose radius is about 0.4 of its atom's shortest bond.", "A label such as Pd2 counts that element's sites, in the structure's order.", "The values with spin–orbit coupling rest on a further run, with no atom moved and the spins started along c. All the others leave it out."], "caution": "Some of these results are doubtful; see the notes after them.", "values": {"magnetic_order": "ferromagnetic", "kind_of_order_is_decided_in_this_method": false, "net_moment_μB_per_formula_unit": 1.03, "magnetisation_T": 0.049, "site_moments_μB": {"Pd2": 0.25, "Pd3": 0.07, "Pd5": 0.16}, "spin_polarisation_at_fermi_level_percent": -18, "with_spin_orbit": {"sizes_of_spin_moments_μB": {"Pd": {"from": 0.0, "to": 0.21}}, "net_spin_moment_μB_per_formula_unit": 0.77}, "without_it_on_the_same_k_points": {"sizes_of_spin_moments_μB": {"Pd": {"from": 0.01, "to": 0.25}}, "net_spin_moment_μB_per_formula_unit": 0.94}, "list_of_orders": [{"order": "parallel spins (0.2 μB on only 1/5 of the Pd)", "energy_meV_per_magnetic_atom": 0}, {"order": "spins opposed in all of the Pd5–Pd5 pairs at 11.87 Å (0.2 μB on only 1/5 of the Pd)", "energy_meV_per_magnetic_atom": 0.2}, {"order": "no moments", "energy_meV_per_magnetic_atom": 0.8}]}, "structure": {"cell": {"a": 3.956, "c": 15.829}, "sites": [["Nb", "1a", 0, 0, 0], ["Pd", "1c", 0.5, 0.5, 0], ["Pd", "1d", 0.5, 0.5, 0.5], ["Pd", "2h", 0.5, 0.5, 0.2476], ["Pd", "4i", 0, 0.5, 0.1191], ["Pd", "4i", 0, 0.5, 0.375], ["Au", "1b", 0, 0, 0.5], ["Au", "2g", 0, 0, 0.2492]], "relaxed_in": "r²SCAN", "starting_structure": "a calculated one from the Alexandria database"}, "ground_state": {"method": "r²SCAN", "program": "dft", "energy_above_hull_meV_per_atom": 22}, "notes_on_the_results": {"notes": ["By their coarse meshes of k-points, the list's energies can be several meV off.", "The polarisation is averaged over about 0.1 eV, and is negative since it favours the minority spin.", "The magnetic order is undecided, since the lowest states are too close to rank with confidence. One of them has opposed spins and no net moment, and the values are for another. DFT often gives a metal weak moments that the real one lacks, so this one's may not be real.", "This is the lowest state found from seven collinear starts. The list's distances and energies, per magnetic atom, are from rougher runs with fewer k-points, on the structure relaxed from parallel spins. With the full k-points, and relaxed only where that promised a gain, the best other state lies 0.1 meV per magnetic atom higher. The atoms that count as magnetic here are 5/12 of the Pd."]}}